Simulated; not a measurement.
{"series": "Ti(CH3)Cl3* → Ti(CH3)Cl2* + Cl* on Al₃Ti(110)", "what_changes": "the layer that covers the face", "about": "These values are gathered from the members' own records, and the series may have further members that aren't given here. A pair of members is compared in the methods that have both. The methods disagree on it if two put it in opposite orders, each by more than any stated margin, and it's otherwise too close to tell if one is within that margin. Signs are counted likewise. A percentage is null where the mean size is within the margin. Agreement between methods doesn't show that they're right.", "quantities": [{"quantity": "the top above the free molecule, in eV", "methods_and_checks": ["Plane-wave PAW DFT. rev-vdW-DF2 made the structures and vibrations, from starts that learned potentials proposed, and r²SCAN+rVV10, optB88-vdW and RPBE are single points on those structures. optB88-vdW is close kin to rev-vdW-DF2, so their agreement shows little. RPBE has no dispersion, so it binds large fragments too weakly, to the slab and to each other. A star marks what is adsorbed. Energies are electronic, with no zero-point energy unless they say so. PET-MAD ran with D3 dispersion. A covered cell keeps its whole layer, and no barrier to getting through that is counted. Against 15 barriers of small molecules on Ru, Rh, Ir and NiAl, derived from measurements (three are those of functionals that match molecular beams, one of them RPBE), the mean absolute error was 0.41 eV (46% of the mean size) in rev-vdW-DF2, 0.50 (55%) in r²SCAN+rVV10, 0.35 (39%) in optB88-vdW and 0.16 (18%) in RPBE. On average rev-vdW-DF2 put the 7 from the gas 0.56 eV (77%) too low, the 5 splittings on the surface 0.29 eV (31%) too low and the 3 recombinations 0.28 eV (22%) too high. In rev-vdW-DF2, 29 differences between them of over 0.2 eV (0.87 on average) were 58% off, and 86% had the right sign. So rev-vdW-DF2 missed our pass mark (0.2 eV and 25%, with differences under 50% off and 85% right in sign). RPBE met it. Trends between faces are barely tested. No measured case had a halogen, a precursor or a large ligand, or was on Mo or a silicide. That check is of clean faces. Among spectators only two values were checked, water's binding among O on Ru and CO's barrier to burning among O on Rh (with 0.44 of a layer, against the measured 0.5), and the mean absolute error was 0.18 eV (20% of the mean size) in rev-vdW-DF2, 0.33 (37%) in r²SCAN+rVV10, 0.18 (21%) in optB88-vdW and 0.27 (30%) in RPBE. These are too few for a pass."], "members": [{"member": "none", "rev-vdW-DF2": -1.69, "r²SCAN+rVV10": -1.71, "optB88-vdW": -1.71, "RPBE": -0.52}, {"member": "CH3CH(CH2)CH3*, 5 in the cell, or 3.6 a nm² (CH3CH(CH2)CH3 is isobutyl, C4H9)", "note": "The reactants are still whole on both sides of this saddle, so it only changes how they're bound. Its own record lists doubts.", "r²SCAN+rVV10": 0.46, "optB88-vdW": 0.3, "RPBE": 2.52}, {"member": "Al*, 24 in the cell, or 17.1 a nm²", "note": "Its own record lists doubts.", "rev-vdW-DF2": -0.33, "r²SCAN+rVV10": -0.34, "optB88-vdW": -0.47, "RPBE": 0.62}, {"member": "H*, 24 in the cell, or 17.1 a nm²", "note": "Its own record lists doubts.", "rev-vdW-DF2": -0.87, "r²SCAN+rVV10": -0.91, "optB88-vdW": -1.04, "RPBE": 0.16}, {"member": "Ti*, 25 in the cell, or 17.9 a nm²", "note": "Its own record lists doubts.", "rev-vdW-DF2": -6.27, "r²SCAN+rVV10": -6.67, "optB88-vdW": -6.26, "RPBE": -4.59}]}]}